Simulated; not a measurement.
{"formula": "Cd2GeO4", "space_group": "Pnma", "property": "an insulator's quasiparticle gap, with spin–orbit coupling", "method": {"name": "G₀W₀ with spin–orbit coupling, starting from the crystal as relaxed in r²SCAN", "program": "dft", "run_in": "G₀W₀ with spin–orbit coupling", "as_run": ["G₀W₀ from r²SCAN, by the DFT code, on the structure that r²SCAN relaxed in the DFT code, with the screening's full dependence on frequency and without phonons. Each band edge is then moved as spin–orbit coupling moves it in r²SCAN."], "by_quantity": ["band gap, least direct gap: G₀W₀ from r²SCAN, plus r²SCAN's shift by spin–orbit coupling"], "in_general": "One step of many-body perturbation theory corrects the band edges, usually r²SCAN's. With elements beyond Ni, each then moves as spin–orbit coupling moves it in r²SCAN. Excitons and phonons are left out. On 23 heavy-atom crystals it missed measured gaps by 0.2 eV on average and 0.9 at worst, mostly too wide. Beyond those, CsF's was 0.8 too narrow. Copper's filled d levels make gaps about 1 eV too narrow, probably partly because our basis is incomplete. The DFT code calculates the quasiparticle levels, and r²SCAN's with and without the coupling. Our own scripts extrapolate the first in plane waves and k-points, interpolate them onto the crystal's denser bands, and add the coupling's effect.", "caveats": ["No parameter was fitted to measurement, but r²SCAN is G₀W₀'s usual start here because it came nearest to measured gaps in tests, which may have included this crystal."]}, "notes": ["G₀W₀ from r²SCAN, by the DFT code, on the structure that r²SCAN relaxed in the DFT code, with the screening's full dependence on frequency and without phonons. Each band edge is then moved as spin–orbit coupling moves it in r²SCAN."], "structure": {"cell": {"a": 11.179, "b": 6.597, "c": 5.22}, "sites": [["Cd", "4a", 0, 0, 0], ["Cd", "4c", 0.2197, 0.25, 0.4883], ["Ge", "4c", 0.4017, 0.25, 0.933], ["O", "4c", 0.0471, 0.25, 0.7105], ["O", "4c", 0.4038, 0.25, 0.2668], ["O", "8d", 0.1652, 0.539, 0.2801]], "relaxed_in": "r²SCAN", "starting_structure": "a measured one from the Crystallography Open Database"}, "values": {"band_gap_by_G₀W₀_plus_r²SCAN's_shift_by_spin–orbit_coupling_in_eV": 3.25, "least_direct_gap_by_G₀W₀_plus_r²SCAN's_shift_by_spin–orbit_coupling_in_eV": 3.25, "excess_of_the_least_direct_gap_over_the_band_gap_by_G₀W₀_plus_r²SCAN's_shift_by_spin–orbit_coupling_in_eV": 0}, "notes_on_the_results": {"notes": ["Band gap in G₀W₀, with spin–orbit coupling: 3.25 eV, direct, at Γ. Other k-points, in another valley or along a flat band, lie so near an edge in energy that whether the gap is direct is too close to tell. Taken at face value, the valence band is 0.01 eV lower at the zone-boundary point k = (0.5, 0, 0) than at Γ. Here k is in the reciprocal axes of the conventional cell. Without the coupling the band gap is 3.25 eV. The steps and the error that follow are of that gap.", "In r²SCAN, G₀W₀'s two edge states lie 1.75 eV apart. With bare exact exchange in place of r²SCAN's exchange and correlation they would lie 10.7 eV apart, so screening takes back 7.4 eV. The quasiparticles' weights Z are 0.77 at the top and 0.84 at the bottom.", "Convergence: 18 k-points, with the screening and the empty bands cut off at 100 eV, give an unconverged 2.76 eV. Extrapolating the mesh, from 8 and 18 points, changes that by +0.01 eV. Extrapolating the basis, by runs with harder PAW files and cutoffs of up to 260 eV on a coarser mesh, and by a remainder that is fitted to higher cutoffs in small cells, changes it by +0.49 eV. The numerical error is about ±0.08 eV, mostly from the basis."], "on_the_method": {"caveats": ["The numerical error is about ±0.08 eV, mostly from the basis."], "uncertainty_of_the_calculation": {"band gap": "0.08 eV"}}}, "run_times": {"this_calculation": ["G₀W₀@r²SCAN quasiparticle energies with their ground state, 3 runs (28 atoms): from 33 s (2 k-points, 1,030 bands, 100 eV screening cutoff) to 96 s (8 k-points, 1,030 bands, 100 eV screening cutoff) on 4 vCPUs (Intel Xeon), summing to 3.6 min.", "G₀W₀@r²SCAN quasiparticle energies with their ground state, 2 runs (28 atoms): 45 s (2 k-points, 2,009 bands, 165 eV screening cutoff) and 84 s (18 k-points, 1,030 bands, 100 eV screening cutoff) on 16 vCPUs (Intel Xeon).", "G₀W₀@r²SCAN quasiparticle energies with their ground state (28 atoms, 2 k-points, 3,821 bands, 260 eV screening cutoff): 45 s on 60 vCPUs (AMD EPYC).", "r²SCAN single point with band energies (28 atoms, 24 k-points, bands at 7 k-points): 12 s on 4 vCPUs (AMD EPYC).", "r²SCAN+SOC single point with band energies (28 atoms, 24 k-points, with a search for the band edges over many further k-points): 69 s on 16 vCPUs (AMD EPYC).", "Together these used 1.9 vCPU-hours."]}}